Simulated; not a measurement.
{"material": "amorphous Zr₇₆Y₁₆La₈ oxide", "family": "amorphous high-κ oxides", "design": {"base": "Zr", "second": "La", "second_percent": 8, "third": "Y", "third_percent": 16, "fourth": null, "fourth_percent": 0, "nitrogen": 0}, "nominal_atomic_percent": {"La": 2.78, "O": 65.28, "Y": 5.56, "Zr": 26.39}, "method": "One cell of this glass, which learned potentials quenched from the melt and DFT then relaxed. One cell's values scatter about the glass's. Springs kept the hot anions from pairing. So fast a quench leaves more disorder than a real glass has, and the composition may really crystallise or unmix. VASP then calculated the cells in r²SCAN+rVV10 at one k-point, without spin. A cell counts as relaxed if no force is over 0.15 eV/Å. A learned potential proposes how the ions follow a strain or a field, and directions in which it slides are pinned. That can leave one cell's modulus a fifth too high. The moduli are Voigt's averages, an upper bound. Neighbours are counted within 1.32 times the cation's usual distance to its three nearest anions, and their means are over the cations. The mean bond length averages each kind of bond's median. The formation energy is from the elements' crystals and molecules, whose runs had their own cutoff and k-meshes, with no correction. The electrons' responses are plain r²SCAN's. The spectrum is of independent electrons on a finer mesh, with the empty bands raised by HSE06's shift. Tauc's line is fitted where α is 30,000 to 200,000 per cm, and no gap is given where it ends well below the cells' lowest transitions. The index is at 633 nm, from ε∞ in a finite field, with that spectrum's dispersion.", "check_against_measurements": {"summary": "Against measurements on dense films and bulk glasses of oxides and oxynitrides, this method's mean error, and its root-mean-square error in a change, were: density 1% low and 5% (45 cases); Young's modulus 18% low and 21% (29 cases); index 1% high and 3% (34 cases); dielectric constant κ 3% low and 37% (76 cases); Tauc gap 13% low and 23% (31 cases, and 1 with no value). Over amorphous materials of all sorts, they were 1% high and 2% for 50 bond lengths, and 1% high and 13% for 53 coordination numbers. No formation energy or thermal conductivity was compared.", "properties": {"density": {"bar": "met", "least_change_taken_as_resolved": "12%"}, "Young's modulus": {"bar": "missed, with an error in a change of 21% (23% among films), against a bar of 11% and 64% for predicting no change", "least_change_taken_as_resolved": "26%"}, "refractive index": {"bar": "missed, with an error in a change of 4.1% among films, against a bar of 3.5% and 19% for predicting no change", "least_change_taken_as_resolved": "7%"}, "dielectric constant κ": {"bar": "missed, with an error in a change of 37% (45% among films), against a bar of 15% and 90% for predicting no change", "least_change_taken_as_resolved": "57%"}, "Tauc gap": {"bar": "missed, with an error in a change of 23%, against a bar of 9% and 39% for predicting no change", "least_change_taken_as_resolved": "26%"}, "mean bond length": {"bar": "missed, with an error in a change of 2.7% among films, against a bar of 2% and 22% for predicting no change", "least_change_taken_as_resolved": "4%"}, "mean coordination number": {"bar": "missed, with an error in a change of 13% (15% among films), against a bar of 10% and 69% for predicting no change", "least_change_taken_as_resolved": "17%"}}}, "known_limit": "In the comparison with measurements, five of nine films with much La or Zr had a calculated κ of 1.6 to 1.8 times the measured one, though two of LaLuO₃ had a third too little. So a rise in κ that comes from adding either may not be real.", "atoms_in_the_cell": {"La": 2, "O": 64, "Y": 6, "Zr": 26}, "density_g_per_cm3": 5.556, "youngs_modulus_gpa": 127.273, "mean_coordination": 6.676, "mean_bond_length_angstrom": 2.211, "formation_energy_ev_per_atom": -3.717, "bulk_modulus_gpa": 133.243, "shear_modulus_gpa": 47.461, "failures": [], "structure_from_the_learned_potential": {"cubic_cell_side_angstrom": 10.812, "positions_angstrom": {"La": [[3.949, 9.786, 5.046], [7.522, 3.082, 10.642]], "O": [[5.594, 1.59, 0.844], [2.809, 0.34, 10.362], [2.179, 7.793, 8.718], [3.354, 3.308, 1.199], [5.197, 0.89, 9.283], [6.012, 10.346, 4.113], [5.597, 6.222, 7.561], [1.777, 2.535, 9.823], [7.971, 6.466, 9.071], [6.214, 4.441, 1.504], [7.863, 0.633, 9.827], [5.032, 9.728, 1.463], [10.574, 0.134, 9.326], [9.588, 10.675, 6.237], [2.258, 8.562, 0.372], [10.307, 10.215, 3.562], [0.265, 8.202, 6.776], [3.19, 7.314, 5.801], [2.422, 4.897, 7.702], [2.925, 10.473, 7.527], [9.219, 3.392, 6.229], [5.046, 7.856, 3.704], [0.045, 6.701, 1.196], [1.628, 0.345, 1.823], [7.423, 10.716, 1.634], [0.021, 2.064, 3.986], [5.824, 8.588, 6.373], [8.065, 2.551, 2.171], [6.373, 3.082, 4.032], [9.553, 4.756, 3.663], [0.086, 2.527, 1.366], [2.495, 8.585, 3.275], [10.069, 8.1, 9.918], [8.884, 4.846, 0.877], [5.388, 3.813, 6.645], [5.136, 3.876, 9.964], [3.697, 2.628, 8.217], [0.109, 7.729, 4.019], [5.001, 9.039, 9.361], [4.117, 5.191, 4.401], [4.265, 1.698, 3.417], [6.97, 5.633, 4.819], [2.791, 6.261, 1.65], [1.278, 4.356, 3.184], [1.03, 4.761, 10.721], [8.146, 8.487, 4.501], [1.794, 0.116, 5.307], [7.305, 8.725, 10.383], [0.668, 2.546, 7.15], [8.987, 6.357, 6.37], [8.127, 8.861, 7.696], [7.987, 6.6, 2.539], [4.444, 1.366, 6.032], [5.311, 6.971, 1.161], [0.826, 5.557, 5.562], [2.407, 2.887, 5.169], [7.294, 2.991, 8.254], [3.52, 5.871, 9.94], [8.067, 0.813, 4.151], [9.071, 8.616, 1.436], [10.084, 0.072, 1.051], [9.767, 3.056, 9.357], [0.237, 5.981, 8.565], [7.122, 0.646, 6.987]], "Y": [[7.598, 4.698, 6.861], [2.15, 6.303, 3.856], [0.502, 9.026, 2.073], [2.104, 2.148, 2.898], [9.174, 1.545, 7.774], [6.951, 8.678, 2.54]], "Zr": [[4.499, 3.21, 4.829], [9.201, 6.762, 4.378], [0.835, 1.037, 0.046], [0.63, 3.885, 8.857], [2.436, 1.541, 6.782], [9.085, 9.94, 10.44], [7.58, 10.145, 5.554], [9.524, 1.14, 2.778], [5.29, 6.726, 5.299], [5.702, 1.865, 7.617], [0.201, 9.718, 5.314], [8.829, 6.895, 0.459], [3.842, 2.165, 10.381], [6.488, 7.961, 8.412], [1.598, 6.702, 10.435], [4.41, 5.139, 0.861], [0.121, 3.646, 5.186], [6.288, 1.261, 2.884], [6.104, 10.555, 10.735], [3.82, 8.188, 1.761], [10.802, 4.519, 1.641], [3.091, 9.532, 9.225], [7.516, 4.485, 2.971], [9.577, 7.451, 8.004], [4.285, 4.745, 8.317], [1.701, 6.699, 7.019]]}}, "structure_relaxed_by_dft": {"cubic_cell_side_angstrom": 10.793, "positions_angstrom": {"La": [[3.94, 9.768, 5.035], [7.509, 3.066, 10.624]], "O": [[5.589, 1.592, 0.842], [2.779, 0.356, 10.312], [2.154, 7.784, 8.693], [3.343, 3.299, 1.201], [5.191, 0.89, 9.266], [6.006, 10.319, 4.1], [5.592, 6.204, 7.544], [1.792, 2.561, 9.803], [7.966, 6.456, 9.073], [6.175, 4.442, 1.526], [7.857, 0.624, 9.821], [5.024, 9.729, 1.468], [10.575, 0.103, 9.276], [9.575, 10.655, 6.209], [2.255, 8.557, 0.362], [10.286, 10.21, 3.534], [0.256, 8.194, 6.755], [3.192, 7.324, 5.786], [2.41, 4.872, 7.629], [2.92, 10.425, 7.49], [9.232, 3.411, 6.257], [5.04, 7.829, 3.679], [0.043, 6.684, 1.251], [1.61, 0.35, 1.788], [7.421, 10.697, 1.646], [10.792, 2.062, 3.991], [5.868, 8.557, 6.368], [8.036, 2.546, 2.163], [6.362, 3.067, 4.04], [9.54, 4.748, 3.651], [0.083, 2.528, 1.38], [2.492, 8.591, 3.267], [10.117, 8.04, 9.928], [8.852, 4.829, 0.883], [5.395, 3.798, 6.629], [5.131, 3.878, 9.948], [3.698, 2.628, 8.198], [0.111, 7.737, 4.008], [4.993, 9.026, 9.343], [4.106, 5.185, 4.401], [4.246, 1.685, 3.412], [6.972, 5.627, 4.803], [2.783, 6.26, 1.648], [1.286, 4.341, 3.199], [0.983, 4.762, 10.701], [8.161, 8.472, 4.496], [1.797, 0.136, 5.263], [7.292, 8.692, 10.392], [0.673, 2.524, 7.148], [8.95, 6.366, 6.38], [8.155, 8.885, 7.784], [7.984, 6.595, 2.53], [4.434, 1.359, 6.021], [5.302, 6.967, 1.114], [0.782, 5.586, 5.532], [2.39, 2.888, 5.177], [7.304, 2.978, 8.243], [3.455, 5.835, 9.904], [8.05, 0.831, 4.152], [9.057, 8.619, 1.422], [10.05, 0.084, 1.017], [9.782, 2.974, 9.391], [0.239, 5.957, 8.53], [7.11, 0.628, 6.988]], "Y": [[7.585, 4.688, 6.858], [2.148, 6.309, 3.838], [0.5, 9.013, 2.05], [2.088, 2.124, 2.903], [9.161, 1.52, 7.764], [6.948, 8.66, 2.539]], "Zr": [[4.488, 3.205, 4.82], [9.204, 6.737, 4.388], [0.807, 1.066, 0.018], [0.62, 3.88, 8.842], [2.437, 1.52, 6.78], [9.081, 9.893, 10.393], [7.581, 10.138, 5.533], [9.498, 1.143, 2.753], [5.288, 6.715, 5.294], [5.7, 1.861, 7.6], [0.209, 9.701, 5.282], [8.793, 6.877, 0.473], [3.835, 2.162, 10.368], [6.478, 7.953, 8.407], [1.538, 6.702, 10.417], [4.385, 5.131, 0.85], [0.163, 3.63, 5.195], [6.265, 1.252, 2.88], [6.103, 10.536, 10.716], [3.82, 8.181, 1.752], [10.772, 4.523, 1.666], [3.071, 9.507, 9.214], [7.498, 4.476, 2.968], [9.573, 7.443, 8.0], [4.261, 4.735, 8.296], [1.699, 6.69, 6.995]]}}, "run_times": ["melt and quench on the learned potential PET-MAD-S 1.6 (with VASP's single points, to correct its pressure), 6 runs (98 atoms): 3,653 to 5,943 s each on 4 vCPUs (Intel Xeon).", "r²SCAN+rVV10 relaxation in VASP, 6 runs (98 atoms): 468 to 2,687 s each on 16 vCPUs (AMD EPYC, Intel Xeon).", "r²SCAN response to a field in VASP, 4 runs (98 atoms): 1,773 to 4,096 s each on 16 vCPUs (AMD EPYC, Intel Xeon).", "r²SCAN+rVV10 force constants in VASP, 4 runs (98 atoms): 540 to 1,852 s each on 16 vCPUs (AMD EPYC, Intel Xeon).", "r²SCAN+rVV10 elastic constants in VASP, 6 runs (98 atoms): 884 to 1,646 s each on 16 vCPUs (AMD EPYC, Intel Xeon).", "HSE06 levels in VASP, 4 runs (98 atoms): 309 to 1,028 s each on 16 vCPUs (AMD EPYC).", "r²SCAN optical spectrum in VASP, 4 runs (98 atoms): 950 to 1,566 s each on 16 vCPUs (AMD EPYC)."]}